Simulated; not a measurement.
{"formula": "CsNa2(CO3)2", "space_group": "C2/m", "property": "magnetic ground state among collinear orders", "method": {"name": "r²SCAN", "program": "dft", "known_error": "On oxides and halides that come out as metals without a U in our tests, it told rightly whether a magnet has a net moment or is an antiferromagnet in 25 of 44, and gave moments to 32 of 38 that have no magnetic order. Its competing phases and elements may have used any of our builds. Put on one zero, their energies agreed within 0.13 meV per atom in nine of ten, but about one magnetic run in fifty ended in another state."}, "notes": ["The moments are spins alone, and a site's is that within a sphere whose radius is about 0.4 of its atom's shortest bond.", "A label such as O1 counts that element's sites, in the structure's order.", "r²SCAN can give a metal moments that are too large, or that the real one lacks, and can choose the wrong order."], "caution": "Some of these results are doubtful; see the notes after them.", "values": {"magnetic_order": "ferromagnetic", "kind_of_order_is_decided_in_this_method": false, "net_moment_μB_per_formula_unit": 1.0, "magnetisation_T": 0.07, "site_moments_μB": {"O1": 0.11, "O2": 0.11}, "spin_polarisation_at_fermi_level_percent": -100, "whole_band_gap_of_the_insulating_spin_eV": 5.69, "list_of_orders": [{"order": "parallel spins", "energy_meV_per_magnetic_atom": 0}, {"order": "no moments", "energy_meV_per_magnetic_atom": 25}]}, "structure": {"cell": {"a": 10.566, "b": 5.881, "c": 5.934, "beta": 115.12}, "sites": [["Cs", "2a", 0, 0, 0], ["Na", "4i", 0.3168, 0, 0.6997], ["C", "4i", 0.3553, 0, 0.2647], ["O", "4i", 0.4307, 0, 0.1444], ["O", "8j", 0.1833, 0.3125, 0.6748]], "relaxed_in": "r²SCAN", "starting_structure": "a calculated one from the Alexandria database"}, "ground_state": {"method": "r²SCAN", "program": "dft", "energy_above_hull_meV_per_atom": 55}, "notes_on_the_results": {"notes": ["By their coarse meshes of k-points, the list's energies can be several meV off.", "The polarisation is averaged over about 0.1 eV, and is negative since it favours the minority spin.", "The magnetic order is undecided, since a rougher run with opposed spins, which are slight within the atomic spheres, ended near or below parallel spins and wasn't followed up. The values are for the lowest of the other states.", "No state is clearly lower than this one, of those found from eight collinear starts. The list's distances and energies, per O, are from rougher runs with fewer k-points, on the structure relaxed from parallel spins. With the full k-points, and relaxed only where that promised a gain, the best other state lies 25 meV per O higher. One rougher run, whose opposed spins are slight within the atomic spheres, ended 3.4 meV per O above parallel spins, and isn't counted among the other states. So parallel spins may lead by less or not at all.", "The ground state's Fermi level lies about 0.2 eV above a gap of about 0.4 eV, with 1 electron between them for every 11 atoms, and about 0.2 eV below a gap of about 4.9 eV, with 1 hole between them for every 11 atoms. It is a half-metal, with its gap in the majority spin. The crystal's carriers and moments are those of holes in its anions' p bands. A functional without exact exchange spreads such holes too far, and so can a hybrid on the same symmetric structure. A real crystal would probably trap them, on single anions or in bonds between two, and not be a magnetic metal."]}}